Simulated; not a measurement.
{"formula": "Hf2RuIr", "space_group": "Cmcm", "property": "Mössbauer parameters", "of": {"nucleus": "99Ru"}, "method": {"name": "r²SCAN", "program": "dft", "known_error": "In our tests its isomer shifts missed 11 measured ones by 0.06 mm/s on average, of a range of 1.9."}, "notes": ["The parameters are for atoms at rest. Velocities are for the γ ray of 89.4 keV. The coupling is eQVzz, for the excited level's tabulated quadrupole moment Q of +231 mb (Stone, IAEA, INDC(NDS)-0833, 2021).", "The isomer shift is against Ru metal, from the density at the nucleus by a straight line that is fitted to the measured shifts of 11 sites. Four of those are complex ions, which we calculated in salts of our own choice. We haven't compared this nucleus's calculated couplings with measured ones.", "Spin–orbit coupling is left out, which can move the gradients at and beside Hf and Ir. In our tests it moved some heavy elements' by next to nothing, and Bi's in Bi₂Se₃ by over half."], "values": {"sites": {"Ru": {"isomer_shift_mm_per_s": -0.14, "quadrupole_coupling_mm_per_s": 0.32, "Vzz_1e21_V_per_m2": 4.15, "asymmetry": 0.48, "Vzz_axis": "along c"}}}, "structure": {"cell": {"a": 3.206, "b": 19.562, "c": 4.457}, "sites": [["Hf", "4c", 0, 0.0582, 0.25], ["Hf", "4c", 0, 0.8083, 0.25], ["Ru", "4c", 0, 0.4409, 0.25], ["Ir", "4c", 0, 0.6695, 0.25]], "relaxed_in": "r²SCAN", "starting_structure": "a calculated one from the Open Quantum Materials Database"}, "ground_state": {"method": "r²SCAN", "program": "dft", "energy_above_hull_meV_per_atom": 51, "magnetic_order": "none"}, "notes_on_the_results": {"notes": ["By Löwdin's projections, Ru's d orbitals hold 7.45 electrons, and dxy + dx²−y² − (dxz + dyz)/2 − dz² is +0.02, with z along the axis of Vzz. These counts move charge from anions to cations, so they compare only between sites with like neighbours, and to about 0.03 electron. A positive imbalance makes Vzz more positive, but uneven p orbitals, which aren't counted, often outweigh it."]}, "run_times": {"this_property": ["r²SCAN single point with electric field gradients, 2 runs (8 atoms): 17 s (1,440 k-points) and 26 s (2,750 k-points) on 16 vCPUs (AMD EPYC).", "r²SCAN single point (8 atoms, 630 k-points): 98 s on 4 vCPUs (Intel Xeon).", "Together these used 18 vCPU-minutes."]}}